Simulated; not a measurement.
{"formula": "Sr2Au15In2", "space_group": "R-3m", "property": "orbital make-up of the electronic states", "method": {"name": "r²SCAN, with Löwdin's projections of the states", "program": "our DFT code", "known_error": "In our tests on 61 crystals, our DFT code and VASP agreed within 0.05 eV on a centre and 1 point on a share nine times in ten, but another choice of orbitals often changes a share by 10 to 60% of itself, and typically moves a centre by 0.1 eV, or by 0.3 for an early metal's d and 0.7 for a metal's p."}, "notes": ["Our DFT code projects the states on free atoms' orbitals, made orthogonal by Löwdin's method, and our own script averages over energy, so counts and shares are approximate.", "A shell's centre is the mean energy of the middle 80% of its filled states, over all its element's atoms, and its marks are the means around their 10% and 90% points. Its count includes its share of the bonds, so a formally empty shell has one too.", "Energies are from the Fermi level, and states are counted down to −12 eV, or −17 for In 5s and In 5p. A shell may have gaps between its marks, so its centre is a mean and needn't be a level. Weight in a distant band can pull a mark far out, and the centre too.", "Densities of states are of both spins, and are converged to about 5%, except beside narrow peaks and in dips. Those at the Fermi level are averaged over about 0.1 eV, so beside a steep edge they take in its tail.", "The empty d shell of Sr is projected on for the shares, and not for the counts.", "The d shell of Sr is wide enough to take in part of the neighbours' states, so its weight at the Fermi level can be too high.", "These states are calculated without spin–orbit coupling, which would split Au 5d and In 5p."], "caution": "Some of these results are doubtful; see the notes after them.", "structure": {"cell": {"a": 9.706, "c": 14.268}, "sites": [["Sr", "6c", 0, 0, 0.3487], ["Au", "9d", 0.5, 0, 0.5], ["Au", "18f", 0.3145, 0, 0], ["Au", "18h", 0.1637, 0.8363, 0.4881], ["In", "6c", 0, 0, 0.1006]], "relaxed_in": "r²SCAN", "starting_structure": "a calculated one from the Alexandria database"}, "values": {"filled_shells": {"Au 5d": {"electrons_per_atom": 9.8, "centre_eV": -4.5, "lower_mark_eV": -6.3, "upper_mark_eV": -2.7}, "In 5s": {"electrons_per_atom": 1.5, "centre_eV": -5.29, "lower_mark_eV": -8.7, "upper_mark_eV": -1.2}, "In 5p": {"electrons_per_atom": 2.3, "centre_eV": -3.77, "lower_mark_eV": -7.4, "upper_mark_eV": -0.3}}, "states_at_the_fermi_level_per_eV_per_atom": 0.38, "mean_states_per_eV_per_atom_in_ranges_from_the_fermi_level": {"−1.5 to 0 eV": 0.28, "−0.3 to 0 eV": 0.33, "0 to 0.3 eV": 0.35, "0 to 1.5 eV": 0.35}, "shares_at_the_fermi_level_percent": {"In 5p": 24, "Au 5d": 23, "Sr 4d": 11, "In 5s": 2, "the rest": 41}, "states_at_the_fermi_level_per_eV_per_atom_of_its_element": {"Sr 4d": 0.38, "Au 5d": 0.11, "In 5s": 0.072, "In 5p": 0.85}}, "ground_state": {"method": "r²SCAN", "program": "our DFT code", "energy_above_hull_meV_per_atom": 31, "magnetic_order": "none"}, "notes_on_the_results": {"notes": ["Within 1.5 eV of the Fermi level the density of states, per eV and atom and averaged over about 0.1 eV, is highest (0.42) at +0.40 eV. Within 1.5 eV of the Fermi level it is lowest (0.24) at −0.80 eV.", "The rest of the states lies in shells that aren't named, such as most elements' outer s, or in no orbital, as between the atoms. At the Fermi level it is so large that the named shells are a poor description. Most metals' empty p shells aren't projected on, so their neighbours' counts and shares take in part of that weight."]}, "run_times": {"this_property": ["Our DFT code, r²SCAN single point with density of states, 2 runs (19 atoms, 5×5×5 k-mesh, 9×9×9 k-mesh for the density of states): 43 to 44 s each on 16 vCPUs (Intel Xeon).", "Of these, the runs added for the analysis of the shells (methods run: r²SCAN) used 11 vCPU-minutes.", "Of these, the runs added for the analysis of the Fermi level (methods run: r²SCAN) used 12 vCPU-minutes.", "A calculation may also rest on runs that weren't added for it."]}}